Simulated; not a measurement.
{"formula": "C16H32CoN6O14", "space_group": "P-1", "property": "effective masses", "method": {"name": "r²SCAN+rVV10 without spin–orbit coupling or phonons, as the bare bands' conductivity masses, averaged over each edge's carriers at 300 K", "program": "The DFT code and BoltzTraP2 26.3.1"}, "notes": ["A carrier's mass is the harmonic mean over directions.", "The distance to the next band is the least at one k-point, among the states within 0.1 eV of the edge.", "A density-of-states mass is that of one band with both spins which would hold as many carriers.", "The moments are held in their order, which a real crystal may have lost at 300 K. Another order, even of nearly the same energy, can halve or double a heavy mass.", "Values are capped at 50 mₑ. A heavier mass is only rough, and the interpolation's noise can make it far too light.", "Coordinates of k are in the reciprocal axes of the conventional cell.", "The remaining notes are on the crystal's structure and ground state.", "Without a U, the gap in r²SCAN+rVV10 of a compound with moments on an open d shell can be several times too narrow.", "r²SCAN+rVV10 can choose the wrong magnetic order, or give one to a crystal that really has none."], "caution": "Some of these results are doubtful; see the notes after them.", "structure": {"cell": {"a": 7.426, "b": 8.741, "c": 9.747, "alpha": 108.47, "beta": 96.24, "gamma": 96.22}, "sites": [["N", "2i", 0.0184, 0.1334, 0.3229], ["N", "2i", 0.0612, 0.1726, 0.2106], ["N", "2i", 0.0858, 0.2588, 0.4447], ["H", "2i", 0.0375, 0.3708, 0.6562], ["H", "2i", 0.0553, 0.8389, 0.4241], ["H", "2i", 0.1476, 0.7347, 0.0133], ["H", "2i", 0.2032, 0.8784, 0.1654], ["H", "2i", 0.217, 0.3828, 0.065], ["H", "2i", 0.2635, 0.1405, 0.8896], ["H", "2i", 0.2473, 0.4784, 0.8647], ["H", "2i", 0.2831, 0.5814, 0.6158], ["H", "2i", 0.3169, 0.9709, 0.8957], ["H", "2i", 0.3245, 0.6486, 0.852], ["H", "2i", 0.3338, 0.0313, 0.4048], ["H", "2i", 0.3891, 0.6551, 0.2137], ["H", "2i", 0.4195, 0.7521, 0.4823], ["H", "2i", 0.4438, 0.147, 0.0918], ["H", "2i", 0.4927, 0.9457, 0.3384], ["H", "2i", 0.4917, 0.1291, 0.242], ["Co", "1a", 0, 0, 0], ["C", "2i", 0.0637, 0.2523, 0.5882], ["C", "2i", 0.1591, 0.3269, 0.2588], ["C", "2i", 0.1768, 0.3837, 0.412], ["C", "2i", 0.2283, 0.2023, 0.6632], ["C", "2i", 0.2339, 0.4242, 0.1833], ["C", "2i", 0.2699, 0.5377, 0.4976], ["C", "2i", 0.3277, 0.576, 0.2674], ["C", "2i", 0.3454, 0.6315, 0.4218], ["O", "2i", 0.1061, 0.8305, 0.0805], ["O", "2i", 0.2271, 0.5916, 0.8847], ["O", "2i", 0.2618, 0.0667, 0.9494], ["O", "2i", 0.266, 0.2679, 0.7996], ["O", "2i", 0.3099, 0.0966, 0.5855], ["O", "2i", 0.3817, 0.9899, 0.3118], ["O", "2i", 0.4528, 0.8278, 0.8282]], "relaxed_in": "r²SCAN+rVV10", "starting_structure": "a measured one from the Crystallography Open Database"}, "values": {"electron_mass_mₑ": "over 50", "electron_masses_by_direction_mₑ": {"at 6° from [011]": 44, "at 24° from [110]": "over 50", "at 11° from [1−11]": "over 50"}, "electron_density_of_states_mass_mₑ": 12, "effective_density_of_conduction_states_at_300_K_per_cm3": 1.1e+21, "conduction_bottom_at": "zone-boundary point k = (0, 0, 0.5)", "distance_to_the_next_conduction_band_of_its_spin_eV": 0.47, "distance_to_the_conduction_bottom_of_the_other_spin_eV": 0.49, "hole_mass_mₑ": "over 50", "hole_masses_by_direction_mₑ": {"at 8° from [011]": "over 50", "at 15° from [01−1]": "over 50", "at 3° from the normal to the bc plane": "over 50"}, "hole_density_of_states_mass_mₑ": 13, "effective_density_of_valence_states_at_300_K_per_cm3": 1.1e+21, "valence_top_at": "zone-boundary point k = (0, 0.5, −0.5)", "distance_to_the_next_valence_band_of_its_spin_eV": 0.15, "distance_to_the_valence_top_of_the_other_spin_eV": 0.46}, "ground_state": {"method": "r²SCAN+rVV10", "program": "dft", "energy_above_hull_meV_per_atom": 154, "magnetic_order": "ferromagnetic", "kind_of_order_is_decided_in_this_method": false}, "notes_on_the_results": {"notes": ["Electrons, whose edge lies at the zone-boundary point k = (0, 0, 0.5): 44.5 mₑ at 6° from [011], 400 at 24° from [110] and 980 at 11° from [1−11], with a harmonic mean of 120. Their density-of-states mass, that of one band with both spins which would hold as many carriers as all their valleys do, is 12.2 mₑ. At the edge's own wavevector, the next band of its spin lies 0.61 eV higher. Among the states within 0.1 eV of the edge, that vertical distance falls to about 0.47 eV. The other spin's edge lies about 0.49 eV higher.", "Holes, whose edge lies at the zone-boundary point k = (0, 0.5, −0.5): 86 mₑ at 8° from [011], 450 at 15° from [01−1] and 1800 at 3° from the normal to the bc plane, with a harmonic mean of 210. Their density-of-states mass, that of one band with both spins which would hold as many carriers as all their valleys do, is 12.5 mₑ. At the edge's own wavevector, the next band of its spin lies 0.17 eV lower. Among the states within 0.1 eV of the edge, that vertical distance falls to about 0.15 eV. The other spin's edge lies about 0.46 eV lower.", "HSE06 puts the valence top at zone-boundary point k = (0.5, −0.5, 0.5), so the holes' masses may differ from these.", "The gap of these bands, 1.72 eV, is well under HSE06's, 3.90, but HSE06 can overstate the gaps of such compounds, so either may be the nearer.", "The remaining notes are on the crystal's structure and ground state.", "Its volume ends 6% smaller than in the measured structure from which it began. The calculation leaves out thermal and zero-point expansion.", "The magnetic order is undecided, since the lowest states are too close to rank with confidence. The spins lie 7.4 Å or more apart and hardly couple, so they would be paramagnetic at all but the lowest temperatures."], "on_the_method": {"known_error": "We have no test on magnets or on crystals of molecules or on bands as narrow as its electrons' and holes', whose masses depend strongly on the functional, and whose real carriers often hop as small polarons."}}, "run_times": {"this_property": ["r²SCAN+rVV10 single point with band energies, 5 runs (69 atoms, 80 k-points, spin-polarised): from 94 s (bands at 1 k-point) to 7.0 min (bands at 320 k-points) on 16 vCPUs (Intel Xeon), summing to 18 min.", "BoltzTraP2, band interpolation and Boltzmann transport (69 atoms, 6 bands, 61 irreducible k-points): 2 s on 4 vCPUs (Intel Xeon).", "Together these used 4.9 vCPU-hours."]}}